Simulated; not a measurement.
{"material": "amorphous SiO₂/largely crystalline HfO₂ with an oxide layer of 50% P and 50% Tc", "family": "dipole layers between amorphous silica and largely crystalline hafnia", "design": {"dopant": "P", "codopant": "Tc", "share": 50}, "added_cations_1e14_per_cm2": {"P": 3.63, "Tc": 3.63}, "method": "Learned potentials made this structure. NEP89 quenched the two films, and PET-MAD relaxed them, and then, with every mass set to 25 u, melted the middle of the stack at 5000 K, held it at 3200 K for 4.5 ps, cooled it to 1400 K in 9 ps and then to 100 K, and relaxed it. r²SCAN at 500 eV (PAW, Γ point, dipole correction) then relaxed it for up to 12 steps, towards 0.12 eV/Å. Atoms tagged 0 stayed where the potentials put them, and those tagged 2 moved as one body. The undoped stacks' and crystalline oxides' values were calculated beforehand in the DFT code, with the same PAW files. A threshold shift is the vacuum step of a blank, which is the same stack with a layer of HfO₂, less this stack's. In trials with P alone, no chain of bonds joined the silica to the hafnia in 3 of 16 cells. The shift of such a cell is that of two separate faces with the oxide between them, and not of a bonded gate stack. In trials with Tc alone, no chain of bonds joined the silica to the hafnia in 8 of 11 cells. The shift of such a cell is that of two separate faces with the oxide between them, and not of a bonded gate stack.", "check_against_measurements": "This method missed its check: for six elements, differences between mean shifts were 0.32 V off, where 0.25 was allowed and predicting no change gives 0.44. That supports a large change's direction, and not its size. The other quantities are unchecked. No measured shift was compared for P. No measured shift was compared for Tc.", "limits": "There is no silicon channel, gate metal or fixed charge, and the layer was put at the interface by hand. The potentials have no explicit long-range electrostatics. PET-MAD's energies favour large dipoles more than r²SCAN's do, so it probably exaggerates differences between layers. The slab's free faces can set its gap. The melt's height is fixed by an assumed volume for each oxide, which the added thickness mostly repeats.", "note": "This is one small glass. Its step scatters from glass to glass by 0.6 to 1.2 V, depending on the layer, so only the mean of many is a prediction. A state's shares are as the DFT code divides it among the atoms, and another division would give other shares.", "zero_of_the_shifts": "The blank only adds HfO₂ to HfO₂, which should shift nothing, yet its vacuum step lies 0.26 ± 0.05 V from that of the stack with no layer, for an unknown cause. So the zero of these shifts is unsure by about that much, and those from the blank were mostly more negative than the measured ones.", "r2SCAN": {"vacuum_step_hafnia_less_silica_eV": -1.28, "slab_gap_eV": 1.563, "highest_filled_state_shares": {"O": 0.94, "Si": 0.0, "Hf": 0.06, "Tc": 0.0, "P": 0.0}, "lowest_empty_state_shares": {"O": 0.47, "Si": 0.0, "Hf": 0.02, "Tc": 0.5, "P": 0.01}, "threshold_shift_V": 0.484, "largest_force_left_eV_per_angstrom": 0.106, "dopants": {"P": {"effective_coordination_number": 3.94, "oxygen_bond_angstrom": 1.541, "share_of_its_oxygens_on_Si": 0.13, "share_of_its_oxygens_on_Hf": 0.53}, "Tc": {"effective_coordination_number": 3.71, "oxygen_bond_angstrom": 1.714, "share_of_its_oxygens_on_Si": 0.0, "share_of_its_oxygens_on_Hf": 0.24}}, "Si_O_Si_bridges": 47, "oxygens_on_one_Si": 2, "O_O_bonds": 0}, "structure_from_the_learned_potentials": {"cell_angstrom": [10.5, 10.5, 31.0], "elements": "O Si O O Si O O O Si O O O Si Si O O Si O O Si Si Si O O O O O O O Si Si O O Si O Si Si O Si O O O O O O O Si O O Si O Si O Si O Si O O O Si O O O Si O O Si Si O O O O O O Hf O O Hf O Hf O Hf O O Hf O O O O O O Hf O O Hf Hf O O Hf O Hf O O O O O O Hf Hf Hf O Hf O Hf Hf O Hf O O O O Hf O O O Hf Hf O O Hf O O O Hf O O Hf O O O Hf O O O O O Tc O O O O Tc O O O O O P O O O O O O P O Tc P O O O O Tc O P O", "tags": "11101001111001111000000001101101110011010000100011111010011010010000101122212222121121212211212111112211211111222112112211221221122212111222122111111111111111111111111111111111", "positions_angstrom": [[0.215, 8.592, 12.124], [9.642, 9.74, 11.789], [5.979, 6.178, 8.939], [5.727, 4.44, 7.142], [4.373, 8.169, 11.466], [9.86, 3.636, 5.742], [4.069, 10.345, 7.481], [7.721, 7.856, 10.305], [0.76, 1.72, 11.668], [6.79, 3.817, 9.462], [5.822, 8.074, 12.197], [3.89, 1.062, 5.138], [5.192, 7.603, 5.926], [6.087, 1.079, 10.644], [0.853, 4.708, 9.766], [3.206, 5.776, 8.965], [1.603, 6.008, 9.124], [2.062, 2.992, 5.491], [9.553, 6.292, 5.9], [6.739, 4.906, 8.3], [4.602, 10.347, 5.936], [10.162, 10.208, 6.368], [0.714, 2.523, 7.679], [4.682, 3.587, 5.054], [3.867, 2.398, 7.397], [8.215, 9.331, 12.461], [2.232, 1.251, 12.112], [0.279, 1.008, 5.571], [8.859, 2.219, 8.867], [8.553, 8.706, 9.186], [3.622, 2.554, 5.777], [1.417, 7.145, 10.318], [4.841, 1.364, 11.639], [7.064, 8.778, 11.476], [6.201, 0.14, 6.103], [4.479, 6.776, 8.77], [0.744, 7.129, 11.817], [0.625, 1.574, 10.069], [4.22, 1.172, 8.423], [3.227, 0.858, 9.682], [7.399, 4.626, 5.166], [4.439, 8.884, 5.228], [8.222, 4.952, 7.613], [5.248, 6.187, 5.132], [5.668, 1.399, 9.098], [1.017, 6.368, 7.608], [5.783, 4.693, 5.55], [9.318, 7.638, 8.236], [10.213, 5.892, 11.83], [10.442, 4.465, 11.11], [3.559, 9.539, 11.715], [3.446, 0.611, 11.286], [10.16, 0.692, 12.262], [8.778, 4.847, 6.067], [6.392, 10.014, 10.691], [7.301, 9.563, 6.606], [8.658, 9.953, 5.827], [0.586, 3.29, 12.037], [3.669, 6.846, 12.11], [10.303, 7.266, 6.992], [7.4, 1.901, 11.054], [10.142, 0.188, 7.922], [4.367, 7.405, 7.297], [8.026, 2.972, 10.022], [7.586, 9.566, 8.208], [0.325, 8.695, 6.338], [10.347, 1.604, 8.69], [0.586, 2.57, 6.063], [8.958, 4.002, 10.786], [6.732, 8.081, 6.204], [9.428, 9.697, 10.159], [4.393, 7.942, 9.879], [8.756, 9.488, 23.931], [5.256, 6.765, 24.131], [1.757, 8.239, 25.516], [6.465, 8.181, 21.78], [3.498, 1.844, 25.94], [0.003, 0.403, 24.41], [5.249, 4.236, 23.934], [0.003, 5.652, 24.417], [8.252, 4.412, 20.334], [5.258, 8.239, 25.521], [3.683, 5.484, 22.318], [1.986, 4.746, 19.701], [7.004, 0.401, 24.418], [3.296, 0.123, 22.257], [7.002, 1.841, 25.945], [7.022, 5.721, 22.344], [0.006, 9.534, 25.883], [1.754, 6.765, 24.128], [3.618, 7.35, 14.663], [8.895, 3.407, 21.897], [1.753, 1.515, 24.124], [7.025, 0.182, 22.28], [8.75, 2.988, 25.521], [2.004, 8.673, 21.871], [0.561, 3.11, 21.676], [5.451, 4.546, 20.567], [8.88, 10.271, 21.598], [6.079, 6.098, 14.992], [1.75, 2.987, 25.518], [7.009, 9.535, 25.894], [1.453, 9.277, 20.076], [7.566, 2.41, 18.485], [3.506, 7.095, 25.94], [7.052, 2.808, 22.338], [3.215, 2.915, 22.304], [9.24, 1.487, 18.733], [1.744, 4.909, 21.743], [6.679, 4.043, 19.02], [0.003, 1.84, 25.941], [3.504, 5.652, 24.415], [8.755, 6.766, 24.13], [1.897, 1.621, 21.686], [5.281, 9.763, 21.689], [8.753, 1.518, 24.128], [10.216, 8.337, 19.247], [9.497, 8.351, 21.333], [3.508, 9.537, 25.892], [0.007, 7.093, 25.945], [10.143, 5.361, 22.266], [8.689, 6.491, 21.263], [5.261, 9.486, 23.935], [5.254, 1.514, 24.131], [5.198, 9.347, 19.661], [8.757, 8.239, 25.518], [7.003, 5.65, 24.419], [0.821, 5.633, 17.276], [5.078, 3.657, 15.43], [3.503, 0.401, 24.414], [6.994, 4.283, 25.895], [1.76, 9.486, 23.931], [1.086, 0.779, 18.233], [5.25, 2.989, 25.52], [10.345, 3.245, 18.443], [0.253, 0.276, 22.3], [5.198, 3.283, 22.053], [8.745, 4.238, 23.937], [7.008, 7.091, 25.946], [1.751, 4.236, 23.934], [5.29, 6.591, 21.45], [10.496, 4.283, 25.891], [3.499, 4.286, 25.892], [3.79, 0.597, 18.39], [9.141, 0.638, 16.931], [9.088, 10.058, 19.522], [8.568, 10.49, 15.337], [3.569, 8.595, 17.888], [2.432, 10.454, 16.09], [7.176, 9.558, 15.521], [4.829, 2.909, 18.598], [2.186, 10.068, 17.679], [4.109, 5.686, 16.896], [2.31, 3.413, 17.206], [9.887, 6.479, 19.669], [4.998, 1.467, 20.598], [9.831, 9.555, 14.705], [4.742, 8.198, 18.771], [3.37, 5.077, 13.866], [3.918, 8.168, 21.881], [7.131, 6.807, 19.799], [0.97, 8.782, 17.575], [7.107, 5.572, 17.708], [4.451, 6.938, 19.567], [4.109, 1.787, 19.332], [1.572, 6.757, 13.201], [1.246, 4.28, 18.161], [7.272, 7.008, 18.268], [9.046, 1.684, 20.798], [8.224, 1.284, 14.314], [8.483, 7.802, 17.885], [2.677, 2.101, 19.875], [4.665, 5.281, 15.357], [5.975, 7.838, 17.809], [3.066, 6.57, 13.527], [1.546, 6.855, 21.472]]}, "structure_after_r2SCAN": {"cell_angstrom": [10.5, 10.5, 31.0], "elements": "O Si O O Si O O O Si O O O Si Si O O Si O O Si Si Si O O O O O O O Si Si O O Si O Si Si O Si O O O O O O O Si O O Si O Si O Si O Si O O O Si O O O Si O O Si Si O O O O O O Hf O O Hf O Hf O Hf O O Hf O O O O O O Hf O O Hf Hf O O Hf O Hf O O O O O O Hf Hf Hf O Hf O Hf Hf O Hf O O O O Hf O O O Hf Hf O O Hf O O O Hf O O Hf O O O Hf O O O O O Tc O O O O Tc O O O O O P O O O O O O P O Tc P O O O O Tc O P O", "tags": "11101001111001111000000001101101110011010000100011111010011010010000101122212222121121212211212111112211211111222112112211221221122212111222122111111111111111111111111111111111", "positions_angstrom": [[0.229, 8.592, 12.164], [9.655, 9.731, 11.8], [5.98, 6.178, 8.935], [5.727, 4.44, 7.142], [4.388, 8.177, 11.447], [9.86, 3.636, 5.742], [4.069, 10.345, 7.481], [7.722, 7.86, 10.313], [0.757, 1.718, 11.672], [6.79, 3.819, 9.46], [5.825, 8.1, 12.198], [3.89, 1.062, 5.138], [5.192, 7.603, 5.926], [6.092, 1.086, 10.646], [0.862, 4.718, 9.772], [3.206, 5.783, 8.975], [1.603, 6.021, 9.128], [2.062, 2.992, 5.491], [9.553, 6.292, 5.9], [6.739, 4.906, 8.3], [4.602, 10.347, 5.936], [10.162, 10.208, 6.368], [0.714, 2.523, 7.679], [4.682, 3.587, 5.054], [3.867, 2.398, 7.397], [8.235, 9.325, 12.482], [2.228, 1.243, 12.109], [0.279, 1.008, 5.571], [8.856, 2.212, 8.871], [8.553, 8.705, 9.19], [3.622, 2.554, 5.777], [1.41, 7.163, 10.316], [4.842, 1.353, 11.639], [7.079, 8.79, 11.488], [6.201, 0.14, 6.103], [4.479, 6.776, 8.77], [0.76, 7.132, 11.826], [0.619, 1.57, 10.072], [4.22, 1.172, 8.423], [3.224, 0.866, 9.68], [7.399, 4.626, 5.166], [4.439, 8.884, 5.228], [8.222, 4.952, 7.613], [5.248, 6.187, 5.132], [5.668, 1.395, 9.099], [1.017, 6.368, 7.608], [5.783, 4.693, 5.55], [9.318, 7.638, 8.236], [10.232, 5.893, 11.845], [10.45, 4.47, 11.113], [3.554, 9.534, 11.698], [3.444, 0.609, 11.281], [10.155, 0.691, 12.271], [8.778, 4.847, 6.067], [6.432, 10.031, 10.695], [7.301, 9.563, 6.606], [8.658, 9.953, 5.827], [0.586, 3.29, 12.037], [3.701, 6.832, 12.07], [10.303, 7.266, 6.992], [7.394, 1.924, 11.062], [10.142, 0.188, 7.922], [4.367, 7.405, 7.297], [8.028, 2.979, 10.023], [7.586, 9.566, 8.208], [0.325, 8.695, 6.338], [10.347, 1.604, 8.69], [0.586, 2.57, 6.063], [8.97, 4.014, 10.768], [6.732, 8.081, 6.204], [9.448, 9.677, 10.168], [4.417, 7.96, 9.861], [8.677, 9.675, 24.289], [5.178, 6.953, 24.488], [1.678, 8.427, 25.874], [6.382, 8.406, 22.098], [3.42, 2.031, 26.298], [-0.076, 0.59, 24.768], [5.171, 4.423, 24.291], [-0.076, 5.839, 24.775], [8.191, 4.577, 20.677], [5.18, 8.426, 25.878], [3.663, 5.619, 22.665], [1.906, 4.872, 20.036], [6.926, 0.589, 24.775], [3.215, 0.324, 22.63], [6.923, 2.028, 26.303], [6.962, 5.933, 22.696], [-0.072, 9.722, 26.241], [1.676, 6.952, 24.486], [3.678, 7.416, 14.596], [8.781, 3.548, 22.244], [1.674, 1.703, 24.482], [6.939, 0.38, 22.642], [8.672, 3.175, 25.879], [1.928, 8.794, 22.26], [0.459, 3.246, 22.032], [5.411, 4.765, 20.894], [8.785, 10.419, 21.951], [6.127, 6.216, 15.189], [1.672, 3.174, 25.875], [6.931, 9.722, 26.251], [1.382, 9.443, 20.494], [7.476, 2.568, 18.808], [3.427, 7.282, 26.298], [6.921, 3.021, 22.666], [3.067, 3.137, 22.561], [9.116, 1.604, 19.056], [1.683, 5.014, 22.098], [6.62, 4.221, 19.357], [-0.076, 2.028, 26.299], [3.425, 5.839, 24.773], [8.676, 6.953, 24.487], [1.789, 1.754, 22.005], [5.195, 9.981, 22.034], [8.674, 1.706, 24.486], [10.194, 8.51, 19.593], [9.454, 8.51, 21.711], [3.43, 9.725, 26.249], [-0.071, 7.28, 26.302], [10.091, 5.523, 22.626], [8.672, 6.652, 21.616], [5.183, 9.673, 24.293], [5.176, 1.702, 24.489], [5.147, 9.565, 19.997], [8.678, 8.426, 25.876], [6.925, 5.838, 24.776], [0.684, 5.699, 17.626], [4.999, 3.834, 15.661], [3.425, 0.589, 24.772], [6.915, 4.471, 26.252], [1.682, 9.674, 24.288], [1.048, 0.889, 18.567], [5.172, 3.177, 25.877], [10.299, 3.311, 18.812], [0.144, 0.459, 22.662], [5.064, 3.539, 22.396], [8.666, 4.425, 24.294], [6.929, 7.279, 26.303], [1.672, 4.424, 24.292], [5.238, 6.8, 21.792], [10.417, 4.471, 26.248], [3.42, 4.474, 26.249], [3.736, 0.787, 18.681], [9.109, 0.756, 17.23], [9.012, 10.193, 19.876], [8.612, 10.636, 15.592], [3.594, 8.788, 18.17], [2.372, 10.587, 16.402], [7.252, 9.656, 15.718], [4.731, 3.104, 18.96], [2.16, 10.214, 17.995], [4.04, 5.966, 16.977], [2.276, 3.554, 17.552], [9.884, 6.659, 20.033], [4.886, 1.643, 20.937], [9.899, 9.756, 14.935], [4.738, 8.41, 19.097], [3.453, 5.12, 13.908], [3.853, 8.359, 22.235], [7.133, 7.023, 20.148], [0.994, 8.872, 17.952], [7.044, 5.759, 18.061], [4.441, 7.151, 19.892], [4.017, 1.957, 19.658], [1.621, 6.754, 13.189], [1.178, 4.372, 18.506], [7.259, 7.191, 18.614], [8.928, 1.832, 21.134], [8.268, 1.444, 14.589], [8.486, 7.946, 18.208], [2.57, 2.229, 20.185], [4.661, 5.469, 15.493], [5.988, 8.061, 18.159], [3.122, 6.577, 13.499], [1.532, 6.972, 21.845]]}, "run_times": ["melt and quench of 2 cells with the learned potential PET-MAD, 64 runs (176 atoms): 3,109 to 8,227 s each on 4 vCPUs (AMD EPYC, Intel Xeon).", "r²SCAN relaxation, 126 runs (176 atoms): 161 to 2,006 s each on 16 vCPUs (AMD EPYC, Intel Xeon).", "HSE06 single point, 3 runs (176 atoms): 823 to 1,023 s each on 16 vCPUs (AMD EPYC)."]}